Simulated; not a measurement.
{"formula": "NaNpTiO6", "space_group": "P-31c", "property": "spin–orbit splittings at the band edges", "method": {"name": "r²SCAN with spin–orbit coupling", "program": "dft", "known_error": "In our tests on 11 semiconductors with no atom heavier than tellurium, r²SCAN's split-off energies were typically 5% under the measured ones (in Carrier and Wei, arXiv:cond-mat/0403409), while its gaps are usually too narrow, and its spin splittings have had only one test against measurement (Sakano et al., arXiv:1205.3005)."}, "notes": ["The bands, and so the gap, were made self-consistent with spin–orbit coupling, with no atom moved.", "The crystal has an inversion, which with time reversal keeps every level twofold, so no band's spins are split.", "Coordinates of k are in the reciprocal axes of the conventional cell.", "The remaining notes are on the crystal's structure and ground state.", "Where empty 5f levels set the gap, that in r²SCAN can be far narrower than a hybrid functional's, and we haven't tested it against measurement.", "With spin–orbit coupling a gap in r²SCAN is usually too narrow, so it needn't be nearer the real one than the gap without."], "values": {"r²SCAN_gap_without_the_coupling_eV": 1.43, "r²SCAN_gap_with_the_coupling_eV": 1.15, "valence_top_at": "near k = (0.33, 0.33, 0.17)", "conduction_bottom_at": "Γ", "valence_spin_splitting_meV": 0, "valence_spin_splitting_coefficient_α_eV_Å": 0, "conduction_spin_splitting_meV": 0, "conduction_spin_splitting_coefficient_α_eV_Å": 0}, "structure": {"cell": {"a": 5.359, "c": 9.863}, "sites": [["Na", "2b", 0, 0, 0], ["Np", "2c", "1/3", "2/3", 0.25], ["Ti", "2d", "2/3", "1/3", 0.25], ["O", "12i", 0.0062, 0.3768, 0.6443]], "relaxed_in": "r²SCAN", "starting_structure": "a calculated one from the Alexandria database"}, "ground_state": {"method": "r²SCAN", "program": "dft", "energy_above_hull_meV_per_atom": 99, "magnetic_order": "none"}, "notes_on_the_results": {"notes": ["Without the coupling, neither edge is a threefold level that lies clear of the other bands, so no split-off energy is given."]}, "run_times": {"this_property": ["r²SCAN+SOC single point with band energies (18 atoms, 48 k-points, with a search for the band edges over many further k-points): 2.7 min on 16 vCPUs (Intel Xeon)."]}}